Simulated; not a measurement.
{"formula": "Tm3AuO6", "space_group": "P-1", "property": "Mössbauer parameters", "of": {"nucleus": "197Au"}, "method": {"name": "r²SCAN", "program": "our DFT code", "known_error": "Those of linear gold(I) were 11 to 38% too small, and those of square-planar gold(III) up to 1.9 mm/s off, most of all where the measured one is near zero."}, "notes": ["Spin–orbit coupling is left out, which can move the gradients at and beside Au. In our tests it moved some heavy elements' by next to nothing, and Bi's in Bi₂Se₃ by over half.", "The remaining notes are on the crystal's structure and ground state.", "Tm is calculated as trivalent, with its 4f electrons held in the core, so their moment and levels are left out. Its PAW file is pslibrary's, regenerated with an added f projector that was set by agreement with VASP.", "Tm's empty 4f level may really lie below the conduction band, and narrow the gap.", "The gap in r²SCAN is usually too narrow, unless a real 4f level lies inside it.", "The ground state's values with spin–orbit coupling are our DFT code's without it, plus the changes that VASP finds in r²SCAN, since our DFT code can't add it with our PAW files that hold 4f electrons in the core."], "values": {"sites": {"Au": {"isomer_shift_mm_per_s": null, "quadrupole_splitting_mm_per_s": 1.33, "Vzz_1e21_V_per_m2": 11.9, "asymmetry": 0.6, "Vzz_axis": "at 84° to its shortest bond (to O)"}}}, "structure": {"cell": {"a": 3.491, "b": 5.457, "c": 6.934, "alpha": 89.6, "beta": 77.24, "gamma": 88.76}, "sites": [["Tm", "1a", 0, 0, 0], ["Tm", "2i", 0.3876, 0.5316, 0.263], ["Au", "1b", 0, 0, 0.5], ["O", "2i", 0.1286, 0.2008, 0.7154], ["O", "2i", 0.1679, 0.68, 0.6049], ["O", "2i", 0.4763, 0.2561, 0.0314]], "relaxed_in": "r²SCAN", "starting_structure": "a guess, made by putting other elements into another crystal's structure, and relaxing or resizing it with learned potentials"}, "ground_state": {"method": "r²SCAN", "program": "our DFT code", "energy_above_hull_meV_per_atom": 0, "magnetic_order_without_4f_moments": "none"}, "notes_on_the_results": {"notes": ["The parameters are for atoms at rest. Velocities are for the γ ray of 77.3 keV. The splitting has the sign of eQVzz, for the ground level's tabulated quadrupole moment Q of +547 mb (Stone, IAEA, INDC(NDS)-0833, 2021).", "At Au the isomer shift comes out as +1.30 mm/s.", "By Löwdin's projections in our DFT code, Au's d orbitals hold 9.01 electrons, and dxy + dx²−y² − (dxz + dyz)/2 − dz² is −0.68, with z along the axis of Vzz. These counts move charge from anions to cations, so they compare only between sites with like neighbours, and to about 0.03 electron. A positive imbalance makes Vzz more positive, but uneven p orbitals, which aren't counted, often outweigh it.", "The isomer shift is against a source in Pt, from the density at the nucleus by a straight line that is fitted to the measured shifts of 12 sites. It misses those by nearly a fifth of their range, so the shift isn't given as a value. Any hyperfine field from the 4f moments of Tm is left out."]}, "run_times": {"this_property": ["Our DFT code, r²SCAN single point with electric field gradients (10 atoms, 330 k-points): 61 s on 4 vCPUs (Intel Xeon).", "Our DFT code, r²SCAN single point (10 atoms, 330 k-points): 26 s on 16 vCPUs (Intel Xeon).", "Together these used 11 vCPU-minutes."]}}